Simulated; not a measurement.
{"formula": "Cs3Cu2Br5", "space_group": "Pnma", "property": "band gap under pressure", "method": {"name": "r²SCAN+rVV10, from cells of slightly less and more volume with the shape and atoms relaxed, at 0 K", "program": "dft", "known_error": "In our tests of r²SCAN on nine mostly stiff crystals without moments, the gap's dE/d ln V was on average 1.0 eV from the measured one and its dE/dP 7 meV per GPa, though a soft crystal's error per GPa can be many times that."}, "notes": ["The remaining notes are on the crystal's structure and ground state.", "r²SCAN+rVV10 puts Cu's and Ag's filled d levels too high, so such a compound's gap is typically 1 to 2 eV too narrow, and can close."], "values": {"gap_slope_with_pressure_meV_per_GPa": 177, "gap_slope_with_log_volume_eV": -2.78, "least_direct_gap_slope_with_log_volume_eV": -2.83, "hydrostatic_bulk_modulus_GPa": 15.7}, "structure": {"cell": {"a": 9.516, "b": 10.893, "c": 13.347}, "sites": [["Cs", "4c", 0.0941, 0.25, 0.0505], ["Cs", "8d", 0.0464, 0.5111, 0.321], ["Cu", "4c", 0.207, 0.25, 0.4508], ["Cu", "4c", 0.2548, 0.25, 0.6316], ["Br", "4c", 0.1671, 0.25, 0.7948], ["Br", "4c", 0.2972, 0.25, 0.285], ["Br", "4c", 0.4628, 0.25, 0.0113], ["Br", "8d", 0.1926, 0.561, 0.0503]], "relaxed_in": "r²SCAN+rVV10", "starting_structure": "a measured one from the Crystallography Open Database"}, "ground_state": {"method": "r²SCAN+rVV10", "program": "dft", "energy_above_hull_meV_per_atom": 0, "band_gap_eV": 2.68, "magnetic_order": "none"}, "notes_on_the_results": {"notes": ["With 2% less and more volume (steps of 0.02 in ln V), and the shape and atoms relaxed, the pressure changes by +0.33 and −0.30 GPa, which is a bulk modulus of 15.7 GPa. Each 1% of volume changes a by 0.37%, b by 0.26% and c by 0.37%.", "The r²SCAN+rVV10 gap changes by +57 meV when squeezed and by −55 meV when stretched, so dE/d ln V is −2.78 eV and dE/dP is 176.8 meV per GPa.", "The least direct gap changes by +58 meV when squeezed and by −55 meV when stretched, so its dE/d ln V is −2.83 eV and its dE/dP is 179.5 meV per GPa."]}, "run_times": {"this_property": ["r²SCAN+rVV10 relaxation in a fixed cell, 6 runs (40 atoms, 36 k-points): from 14 s (1 step) to 1.7 min (5 steps) on 16 vCPUs, summing to 7.5 min.", "r²SCAN+rVV10 single point with band energies, 3 runs (40 atoms, 8 k-points, bands at 65 k-points): 69 s to 2.3 min each on 16 vCPUs (Intel Xeon), summing to 5.3 min.", "Together these used 3.4 vCPU-hours."]}}